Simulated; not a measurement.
{"formula": "YB2", "space_group": "P6/mmm", "property": "relaxed structure and ground state", "method": {"name": "B3LYP", "program": "dft", "in_general": "The crystal is relaxed with density functional theory in a plane-wave PAW code, using B3LYP, a hybrid functional that was fitted to molecules, with a fifth of exact exchange, with spin. DFT starts from a learned potential's guess (PET-MAD or PET-OMat) where that lies near the starting structure, and from the starting structure too where the guess goes far. A few collinear magnetic orders are tried wherever a moment survives, and the relaxation keeps the starting symmetry unless such an order lowers it. All this is at 0 K, for perfectly ordered crystals, without zero-point energy, spin–orbit coupling, a Hubbard U or long-range dispersion forces. Here r²SCAN relaxes each crystal first and searches its magnetic orders. B3LYP then relaxes it again on a coarser k-mesh, and its energy is corrected to the usual mesh by the change that r²SCAN shows between the two. In HSE06, where we tested it, that leaves an error of about 2 meV per atom in an insulator, and up to 20 in a metal. Where both functionals give a crystal no moments and a gap of over 0.15 eV, and r²SCAN shows that the coarser mesh displaces its structure, that is corrected in the same way."}, "notes": ["B3LYP began from r²SCAN's result, and ran on a coarser k-mesh. Its energy is corrected to the usual mesh by the change that r²SCAN shows between the two, which in a metal leaves it uncertain by 5 to 20 meV per atom."], "structure": {"cell": {"a": 3.306, "c": 3.884}, "sites": [["Y", "1a", 0, 0, 0], ["B", "2d", "1/3", "2/3", 0.5]], "relaxed_in": "B3LYP", "starting_structure": "a measured one from the Crystallography Open Database", "before_relaxation": {"space_group": "P6/mmm", "cell": {"a": 3.304, "c": 3.846}, "sites": [["Y", "1a", 0, 0, 0], ["B", "2d", "1/3", "2/3", 0.5]]}}, "values": {"volume_Å3_per_atom": 12.26, "density_g_per_cm3": 4.99, "formation_energy_eV_per_atom": -0.584, "band_gap_eV": 0.0, "magnetic_order": "none"}, "measured": ["Measured at an unlisted temperature: a = 3.304 Å and c = 3.846 Å (High Temperatures-High Pressures 22, 453, 1990; COD 1510853). The relaxed volume is 1.1% larger."], "notes_on_the_results": {"notes": ["Relaxed YB₂: space group P6/mmm, 3 atoms in the primitive cell, 12.26 Å³ per atom, 4.99 g/cm³", "Neighbours: Y has 12 B at 2.72 Å and 6 Y at 3.31 Å. B has 3 B at 1.91 Å and 6 Y at 2.72 Å.", "Formation energy: −0.584 eV per atom, from hcp Y (space group P6_3/mmc, antiferromagnetic in the lowest state that our search found in B3LYP, unlike the real metal) and α-rhombohedral B (space group R-3m).", "Magnetism: no moments. No lower state with moments came from a search in r²SCAN.", "r²SCAN had relaxed the crystal to 12.15 Å³ per atom.", "Band gap (B3LYP): none, so it is a metal."]}, "run_times": {"this_calculation": ["r²SCAN single point, 6 runs (3 atoms): from 3 s (294 k-points, spin-polarised) to 7 s (6,800 k-points) on 4 vCPUs, summing to 22 s.", "r²SCAN relaxation, 2 runs (3 atoms): 4 s (1,210 k-points, 5 steps) and 7 s (6,800 k-points, 4 steps) on 4 vCPUs (AMD EPYC).", "B3LYP relaxation (3 atoms, 800 k-points, 6 steps): 67 s on 16 vCPUs (Intel Xeon).", "Together these used 20 vCPU-minutes."]}}